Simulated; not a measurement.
{"formula": "GeSb2Te4", "space_group": "R3m", "property": "self-trapping of a carrier as a small polaron", "of": {"carrier": "hole"}, "method": {"name": "r²SCAN+rVV10 supercell at one k-point, searched from several distortions in PBEsol, with the carrier's self-interaction avoided by taking its energy from an orbital of the distorted, neutral cell and its forces from a run with a twentieth of it", "program": "VASP 6.6.1, with our DFT code for the permittivities", "known_error": "In 34 cases in oxides and halides, of which only three were free holes, it agreed with measurement on whether a carrier traps itself."}, "notes": ["Only a few of the crystal's bonds and sites were distorted, so a trap elsewhere isn't ruled out.", "The values leave out spin–orbit coupling.", "The remaining notes are on the crystal's structure and ground state.", "Without spin–orbit coupling, a narrow gap in r²SCAN+rVV10 of a compound of Sb, Te, Hg or Tl can be too wide as well as too narrow.", "With spin–orbit coupling a gap in r²SCAN+rVV10 is usually too narrow, so it needn't be nearer the real one than the gap without."], "caution": "The crystal's structure or ground state is in some doubt; see the notes after the results.", "structure": {"cell": {"a": 4.223, "c": 42.779}, "sites": [["Ge", "3a", 0, 0, 0], ["Sb", "3a", 0, 0, 0.2422], ["Sb", "3a", 0, 0, 0.4816], ["Te", "3a", 0, 0, 0.1081], ["Te", "3a", 0, 0, 0.3663], ["Te", "3a", 0, 0, 0.6164], ["Te", "3a", 0, 0, 0.8624]], "relaxed_in": "r²SCAN+rVV10", "starting_structure": "a calculated one from the Materials Project"}, "values": {"trapping_energy_eV": 0.0}, "ground_state": {"method": "r²SCAN+rVV10", "program": "our DFT code", "energy_above_hull_meV_per_atom": 17, "magnetic_order": "none"}, "notes_on_the_results": {"notes": ["The supercell has 49 atoms, and its images lie 11.2 Å apart. In that cell, at one mean-value k-point, away from Γ, VASP relaxed eight starting distortions with PBEsol, in which none bound the hole, and then the likeliest of them with r²SCAN+rVV10. In r²SCAN+rVV10, at that k-point, the undistorted cell's highest filled orbital is 62% on Te, 20% on Sb and 18% on Ge, counting only what lies within spheres about the atoms.", "No self-trapped hole was found. From the likeliest starting structure it spread too far to count as localised in both functionals, even when the forces that it exerts on the atoms were artificially increased. So the trapping energy is given as 0. A large polaron, wider than the cell, isn't ruled out.", "A starting distortion around a single atom was calculated for Te, Ge and Sb. A lower state may have been missed, since the starting structures covered three of the four sites of Te.", "The remaining notes are on the crystal's structure and ground state.", "The crystal's relaxation moved far from the starting structure.", "Another structure of this formula, one from Alexandria in space group R-3m, lies 9 meV per atom below the crystal."]}, "run_times": {"this_property": ["Our DFT code, r²SCAN single point, 2 runs (7 atoms): 5 s (49 k-points) and 11 s (196 k-points) on 4 vCPUs (AMD EPYC).", "Our DFT code, r²SCAN single point with band energies, 6 runs (7 atoms, 121 k-points): from 10 s (bands at 15 k-points) to 18 s (bands at 88 k-points) on 4 vCPUs (AMD EPYC), summing to 75 s.", "Our DFT code, r²SCAN DFPT permittivity and Born charges with their ground state (7 atoms, 49 k-points): 7.0 min on 4 vCPUs (AMD EPYC).", "Our DFT code, r²SCAN DFPT Γ-point phonons with their ground state (7 atoms, 49 k-points): 7.3 min on 16 vCPUs (AMD EPYC)."]}}